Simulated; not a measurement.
{"formula": "Cs2CuAuBr2Cl4", "space_group": "I4/mmm", "property": "electric field gradients and quadrupole couplings", "method": {"name": "r²SCAN+rVV10", "program": "dft", "known_error": "These runs use's own PAW data, which differ from the ground state's."}, "notes": ["The gradients are for atoms at rest. Vzz is the tensor's principal value of largest size. A coupling is the size of eQVzz/h, for the isotope's tabulated quadrupole moment Q (Stone, IAEA, INDC(NDS)-0833, 2021).", "Spin–orbit coupling is left out, which can move the gradients at and beside Au. In our tests it moved some heavy elements' by next to nothing, and Bi's in Bi₂Se₃ by over half.", "The remaining notes are on the crystal's structure and ground state.", "r²SCAN binds monovalent Cu in halides too weakly against divalent Cu and the metal, by 0.3 to 0.5 eV for each Cu atom in our tests against measurement. So it makes the real CuCl, CuBr and CuI unstable, and halides with less Cu too stable.", "r²SCAN+rVV10 puts Cu's and Ag's filled d levels too high, so such a compound's gap is typically 1 to 2 eV too narrow, and can close."], "structure": {"cell": {"a": 7.201, "c": 11.006}, "sites": [["Cs", "4d", 0, 0.5, 0.25], ["Cu", "2a", 0, 0, 0], ["Au", "2b", 0, 0, 0.5], ["Br", "4e", 0, 0, 0.2089], ["Cl", "8h", 0.2677, 0.2677, 0]], "relaxed_in": "r²SCAN+rVV10", "starting_structure": "a calculated one from the Open Quantum Materials Database"}, "values": {"sites": {"Cs": {"Vzz_1e21_V_per_m2": 1.86, "asymmetry": 0.0, "isotope": "133Cs", "quadrupole_coupling_size_MHz": 0.154, "highest_NQR_line_MHz": 0.033}, "Cu": {"Vzz_1e21_V_per_m2": -5.06, "asymmetry": 0.0, "isotope": "63Cu", "quadrupole_coupling_size_MHz": 26.9, "highest_NQR_line_MHz": 13.5}, "Au": {"Vzz_1e21_V_per_m2": -0.33, "asymmetry": 0.0, "Vzz_axis": "along c", "isotope": "197Au", "quadrupole_coupling_size_MHz": 4.34, "highest_NQR_line_MHz": 2.17}, "Br": {"Vzz_1e21_V_per_m2": 27.8, "asymmetry": 0.0, "isotope": "79Br", "quadrupole_coupling_size_MHz": 207, "highest_NQR_line_MHz": 104}, "Cl": {"Vzz_1e21_V_per_m2": 26.4, "asymmetry": 0.05, "isotope": "35Cl", "quadrupole_coupling_size_MHz": 52.1, "highest_NQR_line_MHz": 26.1}}}, "ground_state": {"method": "r²SCAN+rVV10", "program": "dft", "energy_above_hull_meV_per_atom": 30, "magnetic_order": "none"}, "notes_on_the_results": {"notes": ["By Löwdin's projections in the DFT code, Au's d orbitals hold 9.36 electrons, and dxy + dx²−y² − (dxz + dyz)/2 − dz² is −0.48, with z along the axis of Vzz. These counts move charge from anions to cations, so they compare only between sites with like neighbours, and to about 0.03 electron. A positive imbalance makes Vzz more positive, but uneven p orbitals, which aren't counted, often outweigh it.", "The gradient at Au is less sure than the known error says. Those of linear gold(I) were 11 to 38% too small, and those of square-planar gold(III) up to 1.9 mm/s off, most of all where the measured one is near zero."]}, "run_times": {"this_property": ["r²SCAN+rVV10 single point with electric field gradients (10 atoms, 5×5×5 k-mesh): 10 s on 4 vCPUs (Intel Xeon).", "r²SCAN+rVV10 single point (10 atoms, 5×5×5 k-mesh): 32 s on 4 vCPUs (Intel Xeon).", "Together these used 2.8 vCPU-minutes."]}}